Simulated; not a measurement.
{"formula": "Mg2MnRuAs2", "space_group": "Ibam", "property": "relaxed structure and formation energy", "method": {"name": "r²SCAN", "program": "dft", "known_error": "On magnetic metals in our tests, it missed measured formation enthalpies by 0.08 eV per atom and volumes by 2% on average. Its competing phases and elements may have used any of our builds. Put on one zero, their energies agreed within 0.13 meV per atom in nine of ten, but about one magnetic run in fifty ended in another state."}, "notes": ["A learned potential took the relaxation's first steps, and DFT finished it. No distortion of lower symmetry was looked for, except any that an order of spins or orbitals brings, so the crystal may be unstable against one.", "The hull is built from a list of measured and predicted phases of these elements, in the same method. Most of those were relaxed by a learned potential and then loosely by DFT, which in a few left the potential's cell as it was.", "In our tests the cohesive energies of 22 transition metals missed by 0.4 eV per atom on average, and a compound carries its elements' errors in proportion.", "The states at the Fermi level are averaged over about 0.1 eV.", "Our list of phases has no other structure of this formula, so none was compared.", "r²SCAN can give a metal moments that are too large, or that the real one lacks, and can choose the wrong order."], "structure": {"cell": {"a": 5.553, "b": 12.536, "c": 5.856}, "sites": [["Mg", "8j", 0.237, 0.3386, 0], ["Mn", "4a", 0, 0, 0.25], ["Ru", "4b", 0.5, 0, 0.25], ["As", "8j", 0.2467, 0.1245, 0]], "relaxed_in": "r²SCAN", "before_relaxation": {"source": "a calculated one from the Alexandria database", "space_group": "Ibam", "cell": {"a": 5.577, "b": 12.501, "c": 5.843}, "sites": [["Mg", "8j", 0.242, 0.339, 0], ["Mn", "4a", 0, 0, 0.25], ["Ru", "4b", 0.5, 0, 0.25], ["As", "8j", 0.2421, 0.1217, 0]]}}, "values": {"formation_energy_eV_per_atom": -0.474, "energy_above_hull_meV_per_atom": 109, "cohesive_energy_eV_per_atom": 3.59, "band_gap_eV": 0.0, "states_at_fermi_level_per_eV_per_atom": 0.31, "unenhanced_sommerfeld_coefficient_mJ_per_K2_per_mol_of_atoms": 0.73, "density_g_per_cm3": 5.78, "volume_Å3_per_atom": 16.99, "magnetic_order": "antiferromagnetic", "kind_of_order_is_decided_in_this_method": true, "net_moment_μB_per_formula_unit": 0.0, "dimensions_of_bonding": 3, "is_polar": false, "nearest_neighbours_Å": {"Mn–As": 2.54, "Ru–As": 2.56, "Mg–As": 2.68}, "neighbours": {"Mg": "5 As at 2.68 to 2.97 Å, 2 Ru at 2.82 Å and 2 Mn at 2.89 Å", "Mn": "4 As at 2.54 Å, 2 Ru at 2.78 Å, 4 Mg at 2.89 Å and 2 Mn at 2.93 Å [MnAs₄ tetrahedron, angles 104 to 115°]", "Ru": "4 As at 2.56 Å, 2 Mn at 2.78 Å, 4 Mg at 2.82 Å and 2 Ru at 2.93 Å [RuAs₄ tetrahedron, angles 105 to 113°]", "As": "2 Mn at 2.54 Å, 2 Ru at 2.56 Å and 5 Mg at 2.68 to 2.97 Å"}, "shortest_distances_of_other_pairs_Å": {"Mg–Mg": 3.56}, "lowest_mixture_of_other_formulas": [{"formula": "Mg3As2", "space_group": "Ia-3", "share_of_atoms": 0.556, "formation_energy_eV_per_atom": -0.794, "structure_is_from": "the Materials Project"}, {"formula": "MnRuAs", "space_group": "P-62m", "share_of_atoms": 0.333, "formation_energy_eV_per_atom": -0.387, "structure_is_from": "the Materials Project"}, {"formula": "MnRu", "space_group": "Pm-3m", "share_of_atoms": 0.111, "formation_energy_eV_per_atom": -0.122, "structure_is_by_analogy": true}], "energy_above_that_mixture_meV_per_atom": 109}, "notes_on_the_results": {"notes": ["Through its 5 As, Mg shares edges with 8 Mg, 2 Mn and 2 Ru, and corners with 4 Mg (Mg–As–Mg 161 to 162°), 6 Mn and 6 Ru. Through its 4 As, Mn shares edges with 4 Mg, 2 Mn and 2 Ru, and corners with 12 Mg and 4 Ru. Through its 4 As, Ru shares edges with 4 Mg, 2 Mn and 2 Ru, and corners with 12 Mg and 4 Mn.", "The formation energy is relative to hcp Mg, antiferromagnetic δ-Mn (lower in r²SCAN than its usual form), hcp Ru and black As (not its usual form)."]}, "run_times": {"relaxation_and_ground_state": ["The learned potential PET-OMat, first guess at the structure, which DFT may not use (12 atoms): 10 s on 4 vCPUs (Intel Xeon).", "r²SCAN single point (12 atoms, 48 k-points, spin-polarised): 13 s on 4 vCPUs (AMD EPYC).", "r²SCAN single point, 12 runs (spin-polarised): from 6 s (12 atoms, 240 k-points, light settings) to 55 s (24 atoms, 128 k-points, light settings) on 16 vCPUs (AMD EPYC), summing to 5.4 min.", "r²SCAN relaxation, 2 runs (spin-polarised): 21 s (12 atoms, 200 k-points, 6 steps) and 57 s (24 atoms, 98 k-points, 5 steps) on 16 vCPUs (AMD EPYC).", "r²SCAN single point with band energies (24 atoms, 240 k-points, bands at 164 k-points, spin-polarised): 1.8 min on 16 vCPUs (AMD EPYC).", "Together these used 2.3 vCPU-hours."]}}